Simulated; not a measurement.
{"formula": "MgAg12Al6", "space_group": "R-3", "property": "electric field gradients and quadrupole couplings", "method": {"name": "r²SCAN", "program": "dft", "known_error": "In our tests on 74 crystals, 83 quadrupole couplings of various elements lay typically 10% from the measured ones, and within 25% four times in five, though small ones can be far off."}, "notes": ["The gradients are for atoms at rest. Vzz is the tensor's principal value of largest size. A coupling is the size of eQVzz/h, for the isotope's tabulated quadrupole moment Q (Stone, IAEA, INDC(NDS)-0833, 2021). A site's number counts its element's sites in the structure's order."], "caution": "Some of these results are doubtful; see the notes after them.", "values": {"sites": {"Mg": {"Vzz_1e21_V_per_m2": -0.19, "asymmetry": 0.0, "isotope": "25Mg", "quadrupole_coupling_size_MHz": 0.907, "highest_NQR_line_MHz": 0.272}, "Ag1": {"Vzz_1e21_V_per_m2": -2.32, "asymmetry": 0.92}, "Ag2": {"Vzz_1e21_V_per_m2": 1.28, "asymmetry": 0.71}, "Al": {"Vzz_1e21_V_per_m2": -0.36, "asymmetry": 0.84, "Vzz_axis": "at 29° to its shortest bond (to Ag)", "isotope": "27Al", "quadrupole_coupling_size_MHz": 1.28, "highest_NQR_line_MHz": 0.347}}}, "structure": {"cell": {"a": 12.454, "c": 7.033}, "sites": [["Mg", "3a", 0, 0, 0], ["Ag", "18f", 0.0102, 0.1394, 0.6638], ["Ag", "18f", 0.0649, 0.5641, 0.672], ["Al", "18f", 0.0318, 0.2761, 0.3242]], "relaxed_in": "r²SCAN", "starting_structure": "a calculated one from the Alexandria database"}, "ground_state": {"method": "r²SCAN", "program": "dft", "energy_above_hull_meV_per_atom": 25, "magnetic_order": "none"}, "notes_on_the_results": {"notes": ["By Löwdin's projections, Al's p orbital along the axis of Vzz holds 0.94 electrons, and the two across it 0.87 each on average. These counts move charge from anions to cations, so they compare only between sites with like neighbours, and to about 0.03 electron. In our tests an imbalance of under 0.2 electron followed the gradient poorly.", "At Mg, Ag1 and Ag2, a coarser mesh of k-points may change the gradient by up to a quarter, or by 0.04 × 10²¹ V/m² where it is small.", "Where the asymmetry is near 1, Vzz's sign and axis say little."]}, "run_times": {"this_property": ["r²SCAN single point with electric field gradients, 2 runs (19 atoms): 13 s (7×7×7 k-mesh) and 23 s (640 k-points) on 16 vCPUs (AMD EPYC).", "r²SCAN single point (19 atoms, 7×7×7 k-mesh): 22 s on 16 vCPUs (AMD EPYC).", "Together these used 15 vCPU-minutes."]}}